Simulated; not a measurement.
{"formula": "Sc6Ni16Si7", "space_group": "Fm-3m", "property": "magnetic moments under pressure", "method": {"name": "r²SCAN, from cells of slightly less and more volume with the shape and atoms relaxed, at 0 K", "program": "dft", "known_error": "In our tests of r²SCAN on three strongly magnetic metals, the net moment's fall with pressure was within 12% of the measured one in two of them, but three times too small in YFe₂, and in 29 crystals whose d ln m/d ln V was 1 or more, another meta-GGA found no magnetic order in half, and typically differed by a factor of two in the rest."}, "caution": "The crystal's structure or ground state is in some doubt; see the notes after the results.", "structure": {"cell": {"a": 11.354}, "sites": [["Sc", "24e", 0.2883, 0, 0], ["Ni", "32f", 0.1195, 0.1195, 0.1195], ["Ni", "32f", 0.3309, 0.3309, 0.3309], ["Si", "4a", 0, 0, 0], ["Si", "24d", 0, 0.25, 0.25]], "relaxed_in": "r²SCAN", "starting_structure": "a calculated one from the Materials Project"}, "values": {"log_moment_slope_with_log_volume": null, "hydrostatic_bulk_modulus_GPa": 175}, "ground_state": {"method": "r²SCAN", "program": "dft", "energy_above_hull_meV_per_atom": 0, "magnetic_order": "ferromagnetic", "kind_of_order_is_decided_in_this_method": false}, "notes_on_the_results": {"notes": ["With 2% less and more volume (steps of 0.02 in ln V), and the shape and atoms relaxed, in the same magnetic order, the pressure changes by +3.66 and −3.35 GPa, which is a bulk modulus of 175 GPa.", "The moments are too weak for a slope, at 0.049 μB per atom. From the squeezed cell to the stretched one, the integral of the spin density's size is 0.047, 0.049 and 0.051 μB per atom.", "The remaining notes are on the crystal's structure and ground state.", "The magnetic order is undecided, since the lowest states are too close to rank with confidence. DFT often gives a metal weak moments that the real one lacks, so this one's may not be real."]}, "run_times": {"this_property": ["r²SCAN relaxation in a fixed cell, 3 runs (29 atoms, 6×6×6 k-mesh, spin-polarised, 3 steps): 44 to 68 s each on 16 vCPUs (AMD EPYC), summing to 2.8 min."]}}